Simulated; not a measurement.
{"formula": "Co1.5Rh0.5MnSn", "space_group": "Fm-3m", "property": "random alloy", "of": {"alloy": "(Co1-xRhx)2MnSn", "x": 0.25}, "method": {"name": "r²SCAN on a special quasirandom cell of 64 atoms, at 0 K and without the entropy of mixing", "program": "The DFT code, and icet 4.0 for the arrangement", "known_error": "We have no test on such alloys, and in our tests on eight alloys of two metals, the mixing energy missed the measured or fitted one by 17 meV per atom on average, and by 48 in Cu–Au."}, "notes": ["Those differ slightly, which adds to the error of any difference between the runs, and can by itself fail a check.", "In our tests on metals, r²SCAN made strong magnets' moments 14% too large on average, and gave moments to many that have no magnetic order, which can also shift a mixing energy.", "Spin–orbit coupling is left out, though it is strong on Rh, and can change or remove the moments, and with them the order and any gap.", "The distances are means over each shared site's 8 nearest atoms.", "Our list of phases has no other structure of this formula, so none was compared.", "r²SCAN puts the magnetic metals Cr, Fe and Co too low in energy beside many of their compounds, so one that has been made can seem unstable, most of all where that element is among its competing phases. In our tests, the formation energies of CoSb, Co₂P, Zr₂Co, HfCo₂, FeGe, FeSi and Cr₃Si lay about 0.1 to 0.2 eV per atom above measured ones, but those of Pt's alloys with Cr or Fe (CrPt₃, FePt, FePt₃ and Fe₃Pt) lay about as far below. r²SCAN puts grey tin, the reference for Sn, about 0.1 eV per atom too far below white tin, the metal (against the real difference in Mehl et al., arXiv:2010.07168). So a metal's formation energy can be about 0.1 eV too high for each Sn atom, as our fit to measured intermetallics also finds, with a wide scatter. That changes its energy above the hull only where elemental Sn is a competing phase."], "structure": {"cell": {"a": 6.045}, "sites": [[{"Co": 0.75, "Rh": 0.25}, "8c", 0.25, 0.25, 0.25], ["Mn", "4a", 0, 0, 0], ["Sn", "4b", 0.5, 0.5, 0.5]], "relaxed_in": "r²SCAN", "starting_structure": "one between the relaxed Co2MnSn and Rh2MnSn, both begun in the structure of Co2MnSn, which is a measured one from the Crystallography Open Database"}, "values": {"mixing_energy_meV_per_atom": -0.2, "interaction_parameter_eV_per_shared_site": -0.002, "formation_energy_eV_per_atom": -0.248, "net_spin_moment_μB_per_atom": 1.3, "mean_sizes_of_spin_moments_in_atomic_spheres_μB": {"Co": 1.21, "Rh": 0.21, "Mn": 3.54, "Sn": 0.05}, "density_g_per_cm3": 9.43, "volume_Å3_per_atom": 13.8, "volume_above_vegards_law_percent": 0.9, "mean_nearest_neighbour_distances_Å": {"Co–Mn": 2.6, "Co–Sn": 2.61, "Rh–Mn": 2.66, "Rh–Sn": 2.65}}, "ground_state": {"method": "r²SCAN", "program": "dft", "energy_above_hull_meV_per_atom": 8}, "notes_on_the_results": {"notes": ["Among measured and predicted phases the hull is of MnCo2 (Cmmm), RhSn2 (Fm-3m) and Mn2Co (I4/mmm), and lies 8 meV per atom below the end members in this structure, from which the mixing energy is taken.", "The mixing energy takes the end members on their usual meshes, and would be −0.3 meV per atom with them on the cell's own k-points. In our tests on small cells of metals, the k-points left errors of up to 4 meV per atom in the mixing energy.", "The cell's spins were started in the ferromagnetic order that was found for Co2MnSn, but any on Rh as they lie in Rh2MnSn. No other start was tried, so a lower state may exist, and a real alloy's spins may be disordered. The mixing energy is taken from each end member's own lowest state, which for Rh2MnSn is ferromagnetic.", "The structure is the supercell's average, in Co2MnSn's symmetry, and the atoms lie up to 0.11 Å from its sites. A learned potential took the relaxation's first steps, and DFT finished it.", "The formation energy is relative to ferromagnetic fcc Co (lower in r²SCAN than its usual form), fcc Rh, antiferromagnetic δ-Mn (lower in r²SCAN than its usual form) and grey Sn."]}, "run_times": {"this_property": ["r²SCAN single point, 17 runs (spin-polarised): from 4 s (4 atoms, 6×6×6 k-mesh) to 51 s (8 atoms, 864 k-points) on 4 vCPUs, summing to 4.3 min.", "r²SCAN single point, 3 runs (spin-polarised): from 10 s (16 atoms, 256 k-points, light settings) to 13 min (64 atoms, 5×5×5 k-mesh) on 16 vCPUs (AMD EPYC), summing to 14 min.", "r²SCAN relaxation, 5 runs (spin-polarised): from 6 s (4 atoms, 9×9×9 k-mesh, 4 steps) to 2.0 min (8 atoms, 392 k-points, 9 steps) on 4 vCPUs, summing to 3.1 min.", "r²SCAN relaxation, 5 runs (spin-polarised): from 7 s (8 atoms, 294 k-points, 2 steps) to 6.8 min (64 atoms, 48 k-points, 4 steps) on 16 vCPUs (AMD EPYC), summing to 7.5 min.", "r²SCAN single point, 3 runs (spin-polarised, light settings): from 7 s (4 atoms, 9×9×9 k-mesh) to 2.6 min (8 atoms, 512 k-points) on 4 vCPUs, summing to 3.2 min.", "r²SCAN single point with band energies, 2 runs (4 atoms, spin-polarised): 16 s (16×16×16 k-mesh, bands at 145 k-points) and 19 s (15×15×15 k-mesh, bands at 132 k-points) on 4 vCPUs.", "r²SCAN single point with density of states (4 atoms, 14×14×14 k-mesh, spin-polarised): 5 s on 16 vCPUs (AMD EPYC).", "r²SCAN+SOC single point with density of states (4 atoms, 14×14×14 k-mesh): 2.7 min on 4 vCPUs (AMD EPYC 9R45).", "The learned potential PET-OMat, first guess at the structure, which DFT may not use (4 atoms): 7 s on 4 vCPUs (AMD EPYC).", "The learned potential PET-OMat, relaxations of the shaken end members, with the choice of their supercell (64 atoms): 33 s on 4 vCPUs (AMD EPYC).", "icet and the learned potential PET-OMat, search for a special quasirandom structure, and its relaxation to start DFT from (64 atoms): 31 s on 4 vCPUs (AMD EPYC).", "Together these used 6.7 vCPU-hours.", "Of these, the runs added for a random alloy's supercell (methods run: r²SCAN, a learned potential) used 6.5 vCPU-hours.", "A calculation may also rest on runs that weren't added for it.", "Its runs, timed or not, include those on its pure end members."]}}